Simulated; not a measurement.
{"formula": "BaSrHf2O6", "space_group": "I-42m", "property": "phonon spectrum", "method": {"name": "harmonic phonons by finite displacements in r²SCAN", "program": "Our DFT code for the forces and phonopy 4.13 for the interpolation, with our own scripts for the force constants and sums", "known_error": "In our tests of r²SCAN, 11 of 136 crystals with a measured structure had an imaginary mode, and in 7 crystals whose lowest mode was at 20i to 73i cm⁻¹, VASP's lay within 9 cm⁻¹ of it."}, "notes": ["The force constants are from frozen waves at 4 distinct wavevectors, on a superlattice that is at least 11 Å across.", "The LO–TO splitting is from Born charges and ε∞ found by perturbation theory in our DFT code with r²SCAN.", "The zone's boundary is listed only where a wave doubles the cell.", "The dispersion's lines are in the reciprocal axes of the conventional cell, and run from Γ up to the wave that doubles the primitive cell. A point with * is interpolated, which is least sure for the lowest branches, and can make a real mode imaginary. At ζ = 0 the longitudinal modes have their shift for that direction.", "A negative frequency is an imaginary one.", "Wavevectors q are in the reciprocal axes of the conventional cell.", "The values leave out spin–orbit coupling.", "The remaining notes are on the crystal's structure and ground state.", "The gap in r²SCAN is typically 20 to 30% too narrow, by our tests."], "caution": "Some of these results are doubtful; see the notes after them.", "structure": {"cell": {"a": 5.824, "c": 8.34}, "sites": [["Ba", "2a", 0, 0, 0], ["Sr", "2b", 0, 0, 0.5], ["Hf", "4d", 0, 0.5, 0.25], ["O", "4c", 0, 0.5, 0], ["O", "8i", 0.212, 0.212, 0.2595]], "relaxed_in": "r²SCAN", "starting_structure": "a calculated one from the Alexandria database"}, "values": {"has_imaginary_modes": true, "most_imaginary_frequency_cm-1": -35, "most_imaginary_at": "Γ", "highest_frequency_cm-1": 818, "optical_frequencies_at_gamma_cm-1": [-35, -35, 111, 111, 122, 124, 124, 131, 183, 193, 193, 213, 222, 222, 223, 243, 243, 251, 391, 391, 397, 525, 525, 534, 580, 582, 818], "frequencies_at_zone_boundary_cm-1": {"q = (1/2, 1/2, 0)": [44, 85, 90, 92, 95, 98, 102, 111, 117, 146, 172, 196, 202, 208, 233, 257, 290, 295, 303, 306, 323, 333, 415, 433, 496, 512, 520, 588, 740, 791], "q = (0, 0, 1)": [64, 64, 91, 91, 95, 101, 101, 112, 134, 173, 173, 181, 186, 232, 232, 265, 276, 276, 299, 299, 324, 324, 423, 434, 501, 513, 513, 589, 750, 784], "q = (1/2, 0, 1/2)": [67, 77, 84, 90, 94, 97, 129, 141, 150, 154, 172, 181, 182, 207, 209, 228, 240, 244, 326, 334, 339, 347, 408, 424, 549, 550, 560, 561, 764, 768]}, "dispersion_cm-1": {"(ζ, 0, 0)": {"ζ = 0": [-35, -13, 0, 0, 0, 111, 119, 122, 124, 130, 131, 183, 193, 213, 216, 222, 223, 233, 243, 251, 387, 391, 397, 398, 525, 534, 580, 582, 693, 818], "ζ = 1/2*": [57, 79, 88, 91, 93, 106, 119, 135, 144, 160, 160, 161, 189, 220, 233, 242, 258, 270, 271, 300, 351, 362, 409, 422, 528, 553, 560, 571, 744, 794], "ζ = 1": [64, 64, 91, 91, 95, 101, 101, 112, 134, 173, 173, 181, 186, 232, 232, 265, 276, 276, 299, 299, 324, 324, 423, 434, 501, 513, 513, 589, 750, 784]}, "(ζ, ζ, 0)": {"ζ = 0": [-35, -13, 0, 0, 0, 111, 119, 122, 124, 130, 131, 183, 193, 213, 216, 222, 223, 233, 243, 251, 387, 391, 397, 398, 525, 534, 580, 582, 693, 818], "ζ = 1/4*": [2, 64, 71, 89, 102, 110, 116, 116, 126, 145, 146, 170, 192, 214, 228, 241, 244, 250, 265, 276, 371, 378, 401, 415, 522, 534, 552, 591, 723, 808], "ζ = 1/2": [44, 85, 90, 92, 95, 98, 102, 111, 117, 146, 172, 196, 202, 208, 233, 257, 290, 295, 303, 306, 323, 333, 415, 433, 496, 512, 520, 588, 740, 791]}, "(0, 0, ζ)": {"ζ = 0": [-35, -35, 0, 0, 0, 111, 111, 124, 124, 125, 138, 183, 193, 193, 222, 222, 223, 243, 243, 251, 391, 391, 396, 405, 525, 525, 580, 582, 701, 818], "ζ = 1/2*": [51, 51, 81, 81, 105, 112, 113, 113, 136, 136, 154, 172, 181, 212, 212, 249, 249, 255, 255, 257, 372, 372, 410, 419, 519, 519, 547, 585, 727, 799], "ζ = 1": [64, 64, 91, 91, 95, 101, 101, 112, 134, 173, 173, 181, 186, 232, 232, 265, 276, 276, 299, 299, 324, 324, 423, 434, 501, 513, 513, 589, 750, 784]}}, "density_of_states": {"bin_width_cm-1": 50, "percent_of_modes": [1, 16, 14, 11, 11, 9, 6, 3, 6, 0, 8, 5, 0, 0, 2, 4, 1], "percent_imaginary": 0.1}, "mean_frequency_cm-1": null, "zero_point_energy_meV_per_atom": null, "vibrational_entropy_J_per_K_mol_atoms": null, "isochoric_heat_capacity_J_per_K_mol_atoms": null}, "ground_state": {"method": "r²SCAN", "program": "our DFT code", "energy_above_hull_meV_per_atom": 14, "magnetic_order": "none"}, "notes_on_the_results": {"notes": ["There are imaginary modes at 1 of the 4 wavevectors that were calculated. The lowest calculated mode is 35i cm⁻¹ at Γ. It has 84% of its kinetic energy on O and 16% on Sr. O moves furthest. So the crystal would distort at 0 K, unless zero-point motion prevents it. Heat can make such a structure stable, which harmonic phonons can't show.", "The optical frequencies at Γ are without the shift of the longitudinal modes, which takes none above the highest.", "The sums over the modes don't count as values, since they need every mode to be real. With every imaginary mode taken as a real one of the same size, the sums over the zone give a mean frequency of 287 cm⁻¹, a zero-point energy of 53.3 meV per atom, and at 298 K an entropy of 25.5 and a heat capacity of 20.6 J/(K·mol of atoms). The lowest gap in the spectrum runs from 434 to 496 cm⁻¹."]}, "run_times": {"this_property": ["Our DFT code, r²SCAN single point, 43 runs: from 7 s (10 atoms, 4×4×4 k-mesh) to 32 s (20 atoms, 32 k-points) on 4 vCPUs (AMD EPYC), summing to 15 min.", "Our DFT code, r²SCAN DFPT permittivity and Born charges with their ground state (10 atoms, 75 k-points, further k-points of its own for the field's response): 24 s on 4 vCPUs (AMD EPYC).", "phonopy, phonon spectrum and thermal properties from given force constants (10 atoms): 3 s on 4 vCPUs (AMD EPYC).", "phonopy, phonon density of states from given force constants (10 atoms): 2 s on 4 vCPUs (AMD EPYC).", "phonopy, phonon dispersion from given force constants (10 atoms): 1 s on 4 vCPUs (AMD EPYC).", "Together these used 62 vCPU-minutes."]}}